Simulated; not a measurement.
{"formula": "Sr2Pd4Al5", "space_group": "Pnma", "property": "electric field gradients and quadrupole couplings", "method": {"name": "r²SCAN", "program": "our DFT code", "known_error": "In our tests on 74 crystals, 83 quadrupole couplings of various elements lay typically 10% from the measured ones, and within 25% four times in five, though small ones can be far off."}, "notes": ["The gradients are for atoms at rest. Vzz is the tensor's principal value of largest size. A coupling is the size of eQVzz/h, for the isotope's tabulated quadrupole moment Q (Stone, IAEA, INDC(NDS)-0833, 2021). A site's number counts its element's sites in the structure's order."], "caution": "Some of these results are doubtful; see the notes after them.", "structure": {"cell": {"a": 18.235, "b": 4.324, "c": 11.009}, "sites": [["Sr", "4c", 0.0071, 0.25, 0.2397], ["Sr", "4c", 0.3076, 0.25, 0.6676], ["Pd", "4c", 0.1372, 0.25, 0.722], ["Pd", "4c", 0.2438, 0.25, 0.9357], ["Pd", "4c", 0.4094, 0.25, 0.9212], ["Pd", "4c", 0.4521, 0.25, 0.5142], ["Al", "4c", 0.0463, 0.25, 0.5426], ["Al", "4c", 0.1009, 0.25, 0.9507], ["Al", "4c", 0.1783, 0.25, 0.4362], ["Al", "4c", 0.326, 0.25, 0.3595], ["Al", "4c", 0.3362, 0.25, 0.1094]], "relaxed_in": "r²SCAN", "starting_structure": "a calculated one from the Materials Project"}, "values": {"sites": {"Sr1": {"Vzz_1e21_V_per_m2": 3.94, "asymmetry": 0.81, "isotope": "87Sr", "quadrupole_coupling_size_MHz": 29.1, "highest_NQR_line_MHz": 4.58}, "Sr2": {"Vzz_1e21_V_per_m2": 6.66, "asymmetry": 0.71, "isotope": "87Sr", "quadrupole_coupling_size_MHz": 49.1, "highest_NQR_line_MHz": 7.85}, "Pd1": {"Vzz_1e21_V_per_m2": 3.92, "asymmetry": 0.41, "isotope": "105Pd", "quadrupole_coupling_size_MHz": 62.6, "highest_NQR_line_MHz": 18.2}, "Pd2": {"Vzz_1e21_V_per_m2": 4.84, "asymmetry": 0.2, "isotope": "105Pd", "quadrupole_coupling_size_MHz": 77.2, "highest_NQR_line_MHz": 23.0}, "Pd3": {"Vzz_1e21_V_per_m2": 10.5, "asymmetry": 0.13, "isotope": "105Pd", "quadrupole_coupling_size_MHz": 167, "highest_NQR_line_MHz": 49.9}, "Pd4": {"Vzz_1e21_V_per_m2": 13.7, "asymmetry": 0.02, "isotope": "105Pd", "quadrupole_coupling_size_MHz": 219, "highest_NQR_line_MHz": 65.7}, "Al1": {"Vzz_1e21_V_per_m2": -1.41, "asymmetry": 0.72, "Vzz_axis": "along its bonds to Al and Pd", "isotope": "27Al", "quadrupole_coupling_size_MHz": 4.99, "highest_NQR_line_MHz": 1.38}, "Al2": {"Vzz_1e21_V_per_m2": 2.28, "asymmetry": 0.09, "Vzz_axis": "at 88° to its shortest bond (to Pd)", "isotope": "27Al", "quadrupole_coupling_size_MHz": 8.06, "highest_NQR_line_MHz": 2.42}, "Al3": {"Vzz_1e21_V_per_m2": 3.47, "asymmetry": 0.37, "Vzz_axis": "along c", "isotope": "27Al", "quadrupole_coupling_size_MHz": 12.3, "highest_NQR_line_MHz": 3.6}, "Al4": {"Vzz_1e21_V_per_m2": -1.77, "asymmetry": 0.66, "Vzz_axis": "along b", "isotope": "27Al", "quadrupole_coupling_size_MHz": 6.26, "highest_NQR_line_MHz": 1.75}, "Al5": {"Vzz_1e21_V_per_m2": 1.94, "asymmetry": 0.52, "Vzz_axis": "at 42° to its shortest bond (to Pd)", "isotope": "27Al", "quadrupole_coupling_size_MHz": 6.89, "highest_NQR_line_MHz": 1.97}}}, "ground_state": {"method": "r²SCAN", "program": "our DFT code", "energy_above_hull_meV_per_atom": 0, "magnetic_order": "none"}, "notes_on_the_results": {"notes": ["By Löwdin's projections, Al2's p orbital along the axis of Vzz holds 0.75 electrons, and the two across it 0.79 each on average; Al3's p orbital along the axis of Vzz holds 0.67 electrons, and the two across it 0.80 each on average; Al5's p orbital along the axis of Vzz holds 0.69 electrons, and the two across it 0.75 each on average. These counts move charge from anions to cations, so they compare only between sites with like neighbours, and to about 0.03 electron. In our tests an imbalance of under 0.2 electron followed the gradient poorly.", "The gradient at Pd1, Pd2, Pd3 and Pd4 is what is left of large parts that cancel. In our repeats of gradients over 0.3 × 10²¹ V/m² that passed our other checks, our DFT code's and VASP's sizes differed by over a quarter at 3 of 36 sites of Pd and 12 of 55 of Pt.", "At Sr1, Sr2, Pd1, Pd2, Pd3 and Pd4, a coarser mesh of k-points may change the gradient by up to a quarter, or by 0.04 × 10²¹ V/m² where it is small.", "Where the asymmetry is near 1, Vzz's sign and axis say little."]}, "run_times": {"this_property": ["Our DFT code, r²SCAN single point with electric field gradients, 2 runs (44 atoms): 49 s (144 k-points) and 70 s (72 k-points) on 16 vCPUs (AMD EPYC).", "Our DFT code, r²SCAN single point (44 atoms, 108 k-points): 73 s on 16 vCPUs (AMD EPYC).", "Together these used 51 vCPU-minutes."]}}